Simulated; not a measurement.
{"title": "A matched pair for the selective deposition of HfO₂: HfCp(NMe₂)₃, with benzaldehyde as the inhibitor, on W(110) and on Si₃N₄", "precursor": "HfCp(NMe₂)₃ [(cyclopentadienyl)tris(dimethylamido)hafnium]", "inhibitor": "benzaldehyde", "co-reactant": "H₂O [water]", "series": ["Selective deposition: each precursor, after benzaldehyde, on two surfaces. The first is bare W(110), and the second is amorphous Si₃N₄ with 4.3 NH₂ and 4.3 NH per nm²", "Selective deposition: HfCp(NMe₂)₃ [(cyclopentadienyl)tris(dimethylamido)hafnium], after each inhibitor, on two surfaces. The first is bare W(110), and the second is amorphous Si₃N₄ with 4.3 NH₂ and 4.3 NH per nm²"], "method": "Plane-wave PAW DFT, on periodic slabs. Learned potentials quenched any glass and proposed the poses and paths, and r²SCAN+rVV10 refined the lowest, so it gives the structures, bond lengths and charges. The other functionals' energies are single points on those structures, with hybrids only where the slab has a gap. A lower pose or path may exist, and only a few sorts of first reaction were searched. On a layer those were up to three sorts at what is left of the surface, and one attack on the inhibitor.", "known_errors": "Such calculations failed our test of whether they predict a measured selectivity. A kinetic rule, which we fixed beforehand, turned their energies into a call of growth on one surface, on the other, or with no selectivity. It was right for 22 of 50 published cases (44%), where always saying “no selectivity” is right for 25. Of the 25 selective cases it got 6 and had 3 backwards, and it called 9 of the other 25 selective. Where all the functionals agreed it was right for 19 of 38. On 24 further cases it got 11, as does that same guess. This tests the slabs, the energies and that rule together, and says nothing of any one energy's accuracy. The simpler comparisons of rates that are given here weren't tested themselves, and neither they nor the methods' agreement should be read as a forecast of whether or where a film grows. Each surface is one small, ideal patch, which is taken to stay as it is. A rate is that of the most reactive site that was found, however scarce, so a face with few such sites can seem as reactive as one with many. Steps, grain boundaries, dirt, later reactions, the precursor's decomposition in the gas and the growth of nuclei are left out, so a ratio of first steps' rates isn't a film's selectivity. This method's transition states missed our check against measurements: r²SCAN+rVV10 put 18 of 19, mostly of small molecules on silicon and metals, lower against the gas than experiments do, and was off by 0.38 eV on average (76% of their mean size, or 3.7 decades in a rate at 250 °C), and rev-vdW-DF2 by 0.30 eV (59%). A second check judged r²SCAN+rVV10's mean errors by pass marks that we fixed beforehand. Its measurements are mostly of small molecules, and its desorptions mostly of weakly bound ones, near 200 K. The 55 free-energy barriers to desorption from metals were 22% off, mostly too high, which passes, but is no better than guessing one value for all (rev-vdW-DF2 was 30% off, mostly too low, and misses). Without Au and Ag r²SCAN+rVV10's error is 32%, which would miss. The 31 on bare oxides and graphite were 18% off, which passes (rev-vdW-DF2 was 29% off, and misses). The 20 prefactors of desorption were 1.5 decades off, mostly too high, which only just passes, but is no better than guessing one value for all. The 16 free-energy barriers to a first reaction on metals were 26% off, mostly too low, which misses (rev-vdW-DF2 was 26% off, mostly too low, and misses). The 14 free-energy barriers to a layer's decomposition on metals were 51% off, mostly too high, which misses, and is no better than guessing one value for all (rev-vdW-DF2 was 50% off, and misses). The worst was four times too high, in a perfect layer that left its fragments no free site, and 3 more layers gave no value. The 10 chances that a precursor reacts at a collision were 4.2 decades off, too high in 8, which misses, and is no better than guessing one value for all (rev-vdW-DF2 was 4.0 decades off, too high in 8, and misses). About half of those references are our estimates from the dose that saturates a face, whereas the calculation is for its best site. The 12 chances that H₂ or CH₄ reacts at a collision with a metal were 1.6 decades off, too high in 12, which passes (rev-vdW-DF2 was 1.0 decades off, too high in 10, and passes). The 43 full layers' densities were 27% off, which misses. On metals the outcome was right for 42 of 43 molecules that react on heating, and 18 of 27 that leave whole, which misses. Another 5 of its slowest cases hadn't ended. No rate was checked for a precursor of Mo, Ru or Hf, on a native oxide, or for any precursor on a layer. The Si₃N₄ slab isn't in its lowest form. The values here count from the slab as it was prepared, unless they say otherwise.", "definitions": "Energies are electronic ones, in eV, with no zero-point term. A binding energy, a top and a reaction energy count from the surface and the molecule apart, and are negative where they lie lower. A reaction's top is its highest saddle, or what stands in for one, and its products may lie higher still. Its barrier is that top above the whole molecule's bound state, as it's given. No barrier was searched between that state and the gas or a path's start, so the desorption barrier is taken as the binding's size. A reaction's values are those of the site where its path was followed, and its product may lie lower at another. A table of the fastest reaction's rates takes each method's own fastest at each temperature. But on a layer each reaction's way in from the gas was followed too, and gives the top where it's the harder step. A layer's loss counts from the intact layer, with any co-reactant apart. It's that of one of the better-held molecules, so a weaker one may go sooner, and the last ones later. A method that has no value for it is given r²SCAN+rVV10's in the fates. Those and the uptakes are a freshly dosed layer's, before any co-reactant. A star marks what is bound to the surface, and ·H a molecule or ligand that has taken up a hydrogen.", "rates": {"about": "Rates are by transition-state theory, from each named method's energies on r²SCAN+rVV10's structures, with a value for each temperature. The spread is the range of the methods' logarithms. rev-vdW-DF2 and optB88-vdW are close kin, so their agreement shows little. Gases are ideal, with their translation, rigid rotation, symmetry number and spin. Calculated vibrations are r²SCAN+rVV10's harmonic ones, of the whole molecule and of the surface's light atoms that it engages. A small imaginary one counts as real, and any under 50 cm⁻¹ is raised to that. Estimated vibrations come from a rule of ours, which turns a gas's rigid motions into soft vibrations and is fitted to calculated ones, so their prefactors are only typical ones. On 919 calculated states, most of them outside that fit, it misses the free energy's thermal part by 12% on average (about 13-fold in a rate at 280 °C), and by far more with bulky ligands, so it's shifted to match a like calculated state where there is one. For a bulky precursor that is bonded or reacting on an insulator's layer, that shift instead comes from fits of ours to how tightly its structure is held, made on about 4,000 calculated states. With each face left out in turn, they miss those states' thermal part by 5% on average (about threefold in a rate at 250 °C). They're less sure in the most crowded states, and at a top that is no saddle. On a conductor's layer the same fits are used, and are less sure, since they were made on insulators. They're corrected there by half of their mean miss on the clean face, for that precursor or else for others. Every site is taken to cover 0.2 nm², to match the calculated one, to ignore its neighbours and to trap each molecule that strikes it while it's empty. Desorption follows from that by detailed balance. “At once” marks a constant over kT/h, about 10¹³ s⁻¹, where this theory fails and no spread is given. A reaction's rate is how fast an unreacted site is converted for good, if that were its only reaction. A product can fall back until its by-product leaves, or until a further step uses it up, which is assumed to take a second. Only the time that a site spends unreacted is counted, so a rate can exceed that step's. A layer's group that leaves as a molecule counts as lost only once it's in the gas. An H atom that splits off an arriving molecule on a metal is assumed not to return. The rate includes the wait for a molecule, so it can't exceed the collisions, and methods that all reach that limit may still differ on the barrier. Tunnelling, other conformers and a weakly bound molecule's free gliding are left out, so the spread isn't the whole error. These are single steps on an ideal face, and not rates of growth.", "celsius": [150, 250, 350], "pressures_Pa": {"precursor": 10, "inhibitor": 100, "co-reactant": 100}}, "surfaces": {"W(110)": {"is": "bare W(110)", "work_function_eV": {"r²SCAN+rVV10": 4.99}}, "Si₃N₄": {"is": "amorphous Si₃N₄ with 4.3 NH₂ and 4.3 NH per nm²", "note": "This is one patch of 1.2 nm² of one glass, whose sites differ from each other and from other patches'. Its top has tetrahedra that share an edge, which may be unusually reactive.", "slab's_band_edges_from_the_vacuum_eV": {"r²SCAN+rVV10": {"highest_filled": -4.53, "lowest_empty": -0.76}, "HSE06-D3(BJ)": {"highest_filled": -5.15, "lowest_empty": -0.75}}}}, "precursor_on_the_clean_surfaces": {"W(110)": {"cell": "1.13 nm², 64 atoms before the gas, 3×3 k-points and 510 eV", "doubts": ["Some of these results are doubtful; see the notes after them."], "whole_molecule": {"held_by": "3 bonds between its Hf and the face's W, 7 bonds between its C and the face's W and 2 bonds between its N and the face's W", "shortest_distances_Å": {"its Hf to the face's W": 2.91, "its C to the face's W": 2.22, "its N to the face's W": 2.3}, "its_most_stretched_bond": "Hf–C, by 90%", "bader_charge_of_the_bound_molecule_e": -1.34, "binding_energy_eV": {"r²SCAN+rVV10": -4.46, "rev-vdW-DF2": -3.85, "optB88-vdW": -3.6, "spread": "0.86 eV (19%)"}, "vibrations": "calculated", "desorption": {"log10_prefactor_per_second_at_250_C": 22.3, "log10_rate_constant_per_second": {"r²SCAN+rVV10": [-31.5, -21.2, -14.2], "rev-vdW-DF2": [-24.2, -15.3, -9.3], "optB88-vdW": [-21.2, -12.9, -7.2], "spread": [10.3, 8.3, 7.0]}}}, "fastest_reaction_by_r²SCAN+rVV10_at_250_C": {"equation": "HfCp(NMe₂)₃ → C₁₁H₂₂HfN₃* + H*, by C–H scission", "doubts": ["Its top is the highest structure on the lowest way through all that DFT's search calculated, and may be no true saddle.", "Some of these results are doubtful; see the notes after them."], "sort": "scission of one of its C–H bonds", "lengths_at_its_top_Å": {"C–H, parting": 1.48}, "bader_charge_of_the_gas's_atoms_at_its_end_e": -2.16, "barrier_eV": {"r²SCAN+rVV10": 0.51, "rev-vdW-DF2": 0.52, "optB88-vdW": 0.62, "spread": "0.11 eV (22%)"}, "vibrations": "calculated", "log10_prefactor_per_second_at_250_C": 12.9, "notes_on_the_results": {"doubts": ["An approximate top stands in for its transition state, so its rate is rough.", "On its path the molecule comes near its periodic image, so the values include that contact."]}}, "log10_rate_of_the_fastest_reaction_per_site_per_second": {"r²SCAN+rVV10": [4.1, 4.1, 4.0], "rev-vdW-DF2": [4.1, 4.1, 4.0], "optB88-vdW": [4.1, 4.1, 4.0], "spread": [0.0, 0.0, 0.0]}, "other_reactions": [{"equation": "HfCp(NMe₂)₃ → Hf(C₅H₅)(NMe₂)₂* + NMe₂*", "doubts": ["Some of these results are doubtful; see the notes after them."], "notes_on_the_results": {"doubts": ["On its path the molecule comes near its periodic image, so the values include that contact.", "Its reaction energy is that of a lower form of the product, to which no way was calculated."]}}, {"equation": "HfCp(NMe₂)₃ → Hf(NMe₂)₃* + C₅H₅*", "no_result": "DFT followed it, but its top, its product or its rate was unsound, so its values are left out. As calculated it wasn't clearly faster than those that are given, though it might be."}], "notes_on_the_results": {"doubts": ["The bound molecule comes within 2.2 Å of its periodic image, so its energy includes that contact.", "The bound molecule has a bond far longer than in the gas (Hf–C, by 90%), so it's only loosely called whole. Its binding, and the barriers that count from it, are those of a molecule that has already opened or partly come apart."]}}, "Si₃N₄": {"cell": "1.16 nm², 105 atoms before the gas, 1×1 k-points and 510 eV", "doubts": ["Some of these results are doubtful; see the notes after them."], "whole_molecule": {"held_by": "1 hydrogen bond between its N and the face's H", "shortest_distances_Å": {"its N to the face's H": 2.15}, "bader_charge_of_the_bound_molecule_e": 0.0, "binding_energy_eV": {"r²SCAN+rVV10": -1.09, "rev-vdW-DF2": -0.96, "optB88-vdW": -1.28, "HSE06-D3(BJ)": -1.22, "ωB97M-V": -1.21, "spread": "0.32 eV (29%)"}, "vibrations": "calculated", "desorption": {"log10_prefactor_per_second_at_250_C": 19.2, "log10_rate_constant_per_second": {"r²SCAN+rVV10": [7.5, 9.8, 11.3], "rev-vdW-DF2": [9.1, 11.1, 12.3], "optB88-vdW": [5.3, 8.0, 9.8], "HSE06-D3(BJ)": [6.1, 8.6, 10.3], "ωB97M-V": [6.1, 8.6, 10.3], "spread": [3.8, 3.1, 2.5]}}}, "fastest_reaction_by_r²SCAN+rVV10_at_250_C": {"equation": "N–H* + HfCp(NMe₂)₃ → N–Hf(C₅H₅)(NMe₂)₂* + HNMe₂", "sort": "exchange of its NMe₂ with the face's N–H", "lengths_at_its_top_Å": {"N–H, parting": 1.25, "H–N, forming": 1.35, "Hf–N, forming": 2.56}, "barrier_eV": {"r²SCAN+rVV10": 0.61, "rev-vdW-DF2": 0.66, "optB88-vdW": 0.67, "HSE06-D3(BJ)": 0.62, "ωB97M-V": 0.67, "spread": "0.06 eV (10%)"}, "reaction_energy_with_the_by_product_in_the_gas_eV": {"r²SCAN+rVV10": -0.83, "rev-vdW-DF2": -0.72, "optB88-vdW": -0.96, "HSE06-D3(BJ)": -1.06, "ωB97M-V": -1.0, "spread": "0.34 eV (41%)"}, "desorption_barrier_of_the_by_product_eV": {"r²SCAN+rVV10": 0.34, "rev-vdW-DF2": 0.2, "optB88-vdW": 0.33, "HSE06-D3(BJ)": 0.26, "ωB97M-V": 0.4, "spread": "0.20 eV (59%)"}, "vibrations": "calculated", "log10_prefactor_per_second_at_250_C": 11.1}, "log10_rate_of_the_fastest_reaction_per_site_per_second": {"r²SCAN+rVV10": [1.5, 0.4, -0.4], "rev-vdW-DF2": [-0.6, -1.3, -1.8], "optB88-vdW": [3.0, 1.6, 0.7], "HSE06-D3(BJ)": [2.8, 1.5, 0.6], "ωB97M-V": [2.2, 1.0, 0.2], "spread": [3.6, 2.9, 2.5]}, "other_reactions": [{"equation": "N–H* + HfCp(NMe₂)₃ → N–Hf(NMe₂)₃* + CpH", "doubts": ["Some of these results are doubtful; see the notes after them."], "r²SCAN+rVV10": {"reaction_energy_with_the_by_product_in_the_gas_eV": -0.12}, "notes_on_the_results": {"doubts": ["On its path the molecule comes near its periodic image, so the values include that contact."]}}, {"equation": "HfCp(NMe₂)₃ → HfC₁₁H₂₃N₃*, with new covalent bonds", "no_result": "DFT followed it, but its top, its product or its rate was unsound, so its values are left out. As calculated it wasn't clearly faster than those that are given, though it might be."}], "notes_on_the_results": {"doubts": ["The search for poses also met a reacted state at about -1.5 eV in r²SCAN+rVV10, below the bound molecule and every product on the surface that is given. No path to it is given, so the molecule may be held more firmly than these values and rates suggest."]}}}, "inhibitor_on_the_clean_surfaces": {"W(110)": {"cell": "1.13 nm², 64 atoms before the gas, 3×3 k-points and 540 eV", "whole_molecule": {"held_by": "1 bond between its O and the face's W and 12 bonds between its C and the face's W", "shortest_distances_Å": {"its O to the face's W": 1.97, "its C to the face's W": 2.17}, "its_most_stretched_bond": "O–C, by 14%", "bader_charge_of_the_bound_molecule_e": -1.85, "binding_energy_eV": {"r²SCAN+rVV10": -4.88, "rev-vdW-DF2": -4.23, "optB88-vdW": -3.87, "spread": "1.01 eV (21%)"}, "vibrations": "calculated", "desorption": {"log10_prefactor_per_second_at_250_C": 20.0, "log10_rate_constant_per_second": {"r²SCAN+rVV10": [-38.7, -27.5, -19.9], "rev-vdW-DF2": [-31.0, -21.2, -14.6], "optB88-vdW": [-26.7, -17.8, -11.7], "spread": [12.0, 9.7, 8.2]}}}, "fastest_reaction_by_r²SCAN+rVV10_at_250_C": {"equation": "benzaldehyde → C₇H₅O* + H*, by C–H scission", "doubts": ["Some of these results are doubtful; see the notes after them."], "sort": "scission of one of its C–H bonds", "lengths_at_its_top_Å": {"C–H, parting": 1.7}, "bader_charge_of_the_gas's_atoms_at_its_end_e": -2.62, "barrier_eV": {"r²SCAN+rVV10": 0.68, "rev-vdW-DF2": 0.62, "optB88-vdW": 0.66, "spread": "0.06 eV (9%)"}, "top_eV": {"r²SCAN+rVV10": -4.19, "rev-vdW-DF2": -3.61, "optB88-vdW": -3.21, "spread": "0.98 eV (23%)"}, "reaction_energy_eV": {"r²SCAN+rVV10": -5.31, "rev-vdW-DF2": -4.61, "optB88-vdW": -4.22, "spread": "1.09 eV (21%)"}, "vibrations": "calculated", "log10_prefactor_per_second_at_250_C": 13.2, "notes_on_the_results": {"doubts": ["By r²SCAN+rVV10 at 250 °C its H could return within a second, so its rate holds only if that H is carried off.", "A path with a saddle 0.32 eV lower was passed over, for its poorer product or its other stages.", "Its reaction energy is that of a lower form of the product, to which no way was calculated."]}}, "log10_rate_of_the_fastest_reaction_per_site_per_second": {"r²SCAN+rVV10": [5.4, 5.3, 5.3], "rev-vdW-DF2": [5.4, 5.3, 5.3], "optB88-vdW": [5.4, 5.3, 5.3], "spread": [0.0, 0.0, 0.0]}}, "Si₃N₄": {"cell": "1.16 nm², 105 atoms before the gas, 1×1 k-points and 540 eV", "whole_molecule": {"held_by": "1 hydrogen bond between its O and the face's H", "shortest_distances_Å": {"its O to the face's H": 2.09}, "bader_charge_of_the_bound_molecule_e": -0.05, "binding_energy_eV": {"r²SCAN+rVV10": -0.83, "rev-vdW-DF2": -0.73, "optB88-vdW": -0.89, "HSE06-D3(BJ)": -0.89, "ωB97M-V": -0.85, "spread": "0.16 eV (19%)"}, "vibrations": "calculated", "desorption": {"log10_prefactor_per_second_at_250_C": 17.2, "log10_rate_constant_per_second": {"r²SCAN+rVV10": [8.7, 10.3, 11.4], "rev-vdW-DF2": [9.9, 11.3, 12.3], "optB88-vdW": [8.0, 9.8, 11.0], "HSE06-D3(BJ)": [8.0, 9.8, 11.0], "ωB97M-V": [8.5, 10.2, 11.3], "spread": [1.9, 1.5, 1.3]}}}, "fastest_reaction_by_r²SCAN+rVV10_at_250_C": {"equation": "benzaldehyde → C₇H₆O*, with new covalent bonds", "doubts": ["Some of these results are doubtful; see the notes after them."], "sort": "a reaction in which the face's Si–N bond parts", "lengths_at_its_top_Å": {"Si–N, parting": 1.84, "O–Si, forming": 2.38, "C–N, forming": 1.65}, "bader_charge_of_the_gas's_atoms_at_its_end_e": -0.48, "barrier_eV": {"r²SCAN+rVV10": 1.16, "rev-vdW-DF2": 1.11, "optB88-vdW": 1.23, "HSE06-D3(BJ)": 1.21, "ωB97M-V": 1.21, "spread": "0.12 eV (10%)"}, "top_eV": {"r²SCAN+rVV10": 0.33, "rev-vdW-DF2": 0.38, "optB88-vdW": 0.34, "HSE06-D3(BJ)": 0.32, "ωB97M-V": 0.36, "spread": "0.06 eV (18%)"}, "reaction_energy_eV": {"r²SCAN+rVV10": -1.45, "rev-vdW-DF2": -1.25, "optB88-vdW": -1.35, "HSE06-D3(BJ)": -1.54, "ωB97M-V": -1.54, "spread": "0.29 eV (20%)"}, "vibrations": "calculated", "log10_prefactor_per_second_at_250_C": 11.1, "notes_on_the_results": {"doubts": ["Its reaction energy is that of a lower form of the product, to which no way was calculated."]}}, "log10_rate_of_the_fastest_reaction_per_site_per_second": {"r²SCAN+rVV10": [-4.7], "rev-vdW-DF2": [-5.6, -5.7, -6.0], "optB88-vdW": [-5.2, -5.3], "HSE06-D3(BJ)": [-3.5, -3.8, -4.5], "ωB97M-V": [-6.0, -5.3, -4.7]}, "other_reactions": [{"equation": "N–H* + benzaldehyde → N–(benzaldehyde·H)*", "r²SCAN+rVV10": {"reaction_energy_eV": -1.02}, "notes_on_the_results": {"doubts": ["At 250 °C its product mostly falls back."]}}, {"equation": "NH₂* + benzaldehyde → N=C₇H₆* + H₂O", "doubts": ["Some of these results are doubtful; see the notes after them."], "r²SCAN+rVV10": {"top_eV": 0.79, "reaction_energy_with_the_by_product_in_the_gas_eV": -0.1}, "notes_on_the_results": {"doubts": ["Its saddle is very loose, or another motion's."]}}]}}, "inhibitor_layers": {"W(110)": {"form": "a layer of C₇H₅O from benzaldehyde, held by O–W and C–W bonds (benzaldehyde → C₇H₅O* + ½ H₂)", "molecules_in_the_cell": 3, "molecules_per_nm2": 2.0, "height_Å": 2.9, "bonds_to_the_face": {"O–W": {"for_each_molecule": 1.7, "mean_Å": 2.11}, "C–W": {"for_each_molecule": 10.7, "mean_Å": 2.39}}, "share_of_the_face_hidden_from_above": 0.83, "widest_opening_from_above_Å": 1.9, "widest_opening_with_one_missing_Å": 6.6, "energy_of_adding_the_first_eV": {"r²SCAN+rVV10": -4.11, "rev-vdW-DF2": -3.63, "optB88-vdW": -3.33, "spread": "0.78 eV (19%)"}, "loss_by_H₂O": {"equation": "C₇H₅O* + H₂O → benzaldehyde + OH*", "doubts": ["Some of these results are doubtful; see the notes after them."], "top_eV": {"r²SCAN+rVV10": -0.05, "rev-vdW-DF2": 0.04, "optB88-vdW": 0.06, "spread": "0.11 eV"}, "note": "In r²SCAN+rVV10 its top is crossed far faster than this, and the rate is set by the escape of what leaves.", "reaction_energy_with_the_by_product_adsorbed_eV": {"r²SCAN+rVV10": -1.51, "rev-vdW-DF2": -1.25, "optB88-vdW": -1.24, "spread": "0.27 eV (18%)"}, "reaction_energy_with_the_by_product_in_the_gas_eV": {"r²SCAN+rVV10": 3.34, "rev-vdW-DF2": 3.07, "optB88-vdW": 2.79, "spread": "0.55 eV (16%)"}, "the_same_with_the_product_settled_to_a_lower_form_which_the_rates_do_not_use_eV": {"r²SCAN+rVV10": 3.01, "rev-vdW-DF2": 2.75, "optB88-vdW": 2.49, "spread": "0.52 eV (17%)"}, "vibrations": "calculated", "notes_on_the_results": {"doubts": ["This is of H₂O's binding. The face has rearranged under the bound molecule, in that 1 of its W–C bonds parted. The binding includes that, and no barrier to it was searched for.", "The layer is crowded, in that its weakest molecule gains 0.3 eV less than a lone one in r²SCAN+rVV10. Any one molecule's loss can relieve that, so a fast loss may only thin the layer."]}}}, "Si₃N₄": {"form": "a layer of C₇H₇O from benzaldehyde, held by C–N bonds, in place of some of the face's H (benzaldehyde + H* → C₇H₇O*)", "molecules_in_the_cell": 5, "molecules_per_nm2": 4.3, "height_Å": 5.8, "bonds_to_the_face": {"C–N": {"for_each_molecule": 1.0, "mean_Å": 1.44}}, "hydrogen_bonds": {"the face's N–H to its O": {"for_each_molecule": 0.4, "mean_Å": 2.0}, "its O–H to the face's N": {"for_each_molecule": 0.4, "mean_Å": 1.89}}, "share_of_the_face_hidden_from_above": 0.97, "widest_opening_from_above_Å": 1.0, "widest_opening_with_one_missing_Å": 2.8, "face's_protons_left_in_the_cell": {"N–H": 10}, "energy_of_adding_the_first_eV": {"r²SCAN+rVV10": -1.0, "rev-vdW-DF2": -0.89, "optB88-vdW": -0.98, "HSE06-D3(BJ)": -1.19, "ωB97M-V": -1.1, "spread": "0.30 eV (30%)"}, "notes_on_the_results": {"doubts": ["By r²SCAN+rVV10 this form wouldn't be taken up in 100 s at 100 Pa and then stay for a second, between 100 and 300 °C, so the layer may not form."]}}}, "precursor_on_a_full_layer": {"W(110)": {"cell": "1.48 nm², with 123 atoms in the slab and its layer, 2×2 k-points and a cutoff of 540 eV", "not_searched": ["The clean face's reaction HfCp(NMe₂)₃ → Hf(NMe₂)₃* + C₅H₅* wasn't searched here."], "whole_molecule": {"held_by": "no bond or hydrogen bond, going by distances", "shortest_distances_Å": {"its H to an inhibitor's O": 2.35}, "height_of_its_Hf_above_the_undisturbed_layer's_highest_heavy_atom_Å": 3.6, "bader_charge_of_the_bound_molecule_e": 0.0, "binding_energy_eV": {"r²SCAN+rVV10": -1.0, "rev-vdW-DF2": -0.8, "optB88-vdW": -1.02, "spread": "0.22 eV (22%)"}, "vibrations": "estimated", "desorption": {"log10_prefactor_per_second_at_250_C": 19.1, "log10_rate_constant_per_second": {"r²SCAN+rVV10": [8.6, 10.6, 12.0], "rev-vdW-DF2": [10.9, 12.5, "at once"], "optB88-vdW": [8.3, 10.4, 11.8], "spread": [2.6, 2.1, null]}}}, "fastest_reaction_by_r²SCAN+rVV10_at_250_C": {"equation": "HfCp(NMe₂)₃ → C₁₁H₂₂HfN₃* + H*, by C–H scission", "doubts": ["Some of these results are doubtful; see the notes after them."], "sort": "scission of one of its C–H bonds", "lengths_at_its_top_Å": {"C–H, parting": 1.78}, "barrier_eV": {"r²SCAN+rVV10": 0.92, "rev-vdW-DF2": 0.99, "optB88-vdW": 1.09, "spread": "0.17 eV (18%)"}, "top_eV": {"r²SCAN+rVV10": -0.07, "rev-vdW-DF2": 0.19, "optB88-vdW": 0.08, "spread": "0.26 eV"}, "reaction_energy_eV": {"r²SCAN+rVV10": -0.68, "rev-vdW-DF2": -0.47, "optB88-vdW": -0.61, "spread": "0.21 eV (31%)"}, "vibrations": "estimated", "log10_prefactor_per_second_at_250_C": 11.7, "notes_on_the_results": {"doubts": ["By r²SCAN+rVV10 at 250 °C its H could return within a second, so its rate holds only if that H is carried off.", "Its saddle wasn't followed down to the reactants and the products.", "Its product has a HfC₁₁H₂₂N₃ with no bond to the face or the layer. Whether that would stay wasn't calculated."]}}, "log10_rate_of_the_fastest_reaction_per_site_per_second": {"r²SCAN+rVV10": [-1.3, -1.8, -2.1], "rev-vdW-DF2": [-4.5, -4.3, -4.2], "optB88-vdW": [-3.1, -3.2, -3.3], "spread": [3.2, 2.5, 2.1]}, "other_reactions": [{"equation": "[C₇H₅O]* + HfCp(NMe₂)₃ → NMe₂* + [C₇H₅O]Hf(C₅H₅)(NMe₂)₂*, where the inhibitor's group is in square brackets", "r²SCAN+rVV10": {"top_eV": 0.72, "reaction_energy_eV": -1.1}}]}, "Si₃N₄": "It wasn't calculated, since this layer isn't shown to stay at any of these temperatures, by any of the methods."}, "precursor_on_a_layer_with_one_molecule_missing": {"W(110)": {"cell": "1.48 nm², with 110 atoms in the slab and its layer, 2×2 k-points and a cutoff of 540 eV", "not_searched": ["No further reaction was searched, since in the learned potential the precursor reacts freely with the face itself."], "whole_molecule": {"held_by": "bonding of its C to the face's W", "shortest_distances_Å": {"its C to the face's W": 2.13}, "height_of_its_Hf_above_the_undisturbed_layer's_highest_heavy_atom_Å": 2.2, "bader_charge_of_the_bound_molecule_e": -0.94, "binding_energy_eV": {"r²SCAN+rVV10": -2.37, "rev-vdW-DF2": -2.02, "optB88-vdW": -1.97, "spread": "0.40 eV (17%)"}, "vibrations": "estimated", "desorption": {"log10_prefactor_per_second_at_250_C": 19.7, "log10_rate_constant_per_second": {"r²SCAN+rVV10": [-9.0, -3.5, 0.2], "rev-vdW-DF2": [-4.8, -0.1, 3.0], "optB88-vdW": [-4.2, 0.4, 3.5], "spread": [4.8, 3.9, 3.3]}}}, "fastest_reaction_by_r²SCAN+rVV10_at_250_C": {"equation": "HfCp(NMe₂)₃ → C₁₁H₂₂HfN₃* + H*, by C–H scission", "doubts": ["Some of these results are doubtful; see the notes after them."], "sort": "scission of one of its C–H bonds", "lengths_at_its_top_Å": {"C–H, parting": 1.54}, "barrier_eV": {"r²SCAN+rVV10": 0.58, "rev-vdW-DF2": 0.47, "optB88-vdW": 0.43, "spread": "0.15 eV (26%)"}, "top_eV": {"r²SCAN+rVV10": -1.8, "rev-vdW-DF2": -1.55, "optB88-vdW": -1.53, "spread": "0.27 eV (15%)"}, "reaction_energy_eV": {"r²SCAN+rVV10": -2.95, "rev-vdW-DF2": -2.49, "optB88-vdW": -2.43, "spread": "0.52 eV (18%)"}, "vibrations": "estimated", "log10_prefactor_per_second_at_250_C": 12.6, "notes_on_the_results": {"doubts": ["Its saddle wasn't followed down to the reactants and the products."]}}, "log10_rate_of_the_fastest_reaction_per_site_per_second": {"r²SCAN+rVV10": [4.1, 4.1, 4.0], "rev-vdW-DF2": [4.1, 4.1, 4.0], "optB88-vdW": [4.1, 4.1, 4.0], "spread": [0.0, 0.0, 0.0]}}, "Si₃N₄": "It wasn't calculated, since this layer isn't shown to stay at any of these temperatures, by any of the methods."}, "comparison": {"about": "These are calculated steps on ideal slabs, and no forecast of whether or where a film grows, even where the methods agree. A rule that we built on such steps called 22 of 50 published cases of selective deposition rightly (44%), where always saying “no selectivity” gets 25. What follows comes from the same states as the rates above. The precursor's uptake is how often an empty site gains it for at least a second. Where the bound molecule stays that long, every collision is assumed to count, less any that a calculated saddle before that state turns back. Otherwise it's the collisions times the chance of its likeliest reaction that leaves its central atom there. It has a range where a product can fall back or carry that atom off, or where the whole molecule, if it ignored its neighbours, would fill most sites but leaves within a second, as the further step that uses that state up takes a second or no time. Where r²SCAN+rVV10 has a by-product leave within that second, its calculated exit is the further step, and gives no range. By our own criterion the inhibitor stays where a lone molecule takes the layer's form within 100 s at 100 Pa, and then can't return to the gas within a second. A form that loses an H to a metal, or an acidic one to a bare metallic nitride's N or a metal's adsorbed O (whose hop to the metal is assumed), stays instead unless it's over 0.2 eV uphill in free energy, with that H adsorbed or gone as H₂ at 0.1 Pa, and always where we lack the H's energy. The layer is then taken to be complete, unless heat removes one of its molecules, or takes one over the top of a scission on a metal (other than a β hydrogen's), within a second, which may only thin it, and the precursor then has no rate. Nor has it where a form that wouldn't last crosses such a top, or loses one of two fragments other than H, sooner than it returns to the gas. Otherwise, where no form stays the surface is taken to be clean, though a few molecules may still break there, and where only another form does, whose layer wasn't calculated, the precursor has no rate. A layer is full by our own cut-off on what a further molecule gains, and a missing molecule's site is as it was before the inhibitor came. Further bonds, cross-links and reactions of a molecule's leftover ligands are left out, and only a few sorts of loss were searched. A form that has given off a by-product is assumed not to return, though on a hydroxylated oxide it might, by taking a neighbouring OH's proton.", "the_inhibitor's_fate": {"W(110)": {"note": "These leave out its decomposition, which has no calculated rate.", "r²SCAN+rVV10": ["stays unless it decomposes", "stays unless it decomposes", "stays unless it decomposes"], "rev-vdW-DF2": ["stays unless it decomposes", "stays unless it decomposes", "stays unless it decomposes"], "optB88-vdW": ["stays unless it decomposes", "stays unless it decomposes", "stays unless it decomposes"]}, "Si₃N₄": {"r²SCAN+rVV10": ["reacts too slowly to stay", "doesn't stay", "doesn't stay"], "rev-vdW-DF2": ["reacts too slowly to stay", "doesn't stay", "doesn't stay"], "optB88-vdW": ["reacts too slowly to stay", "doesn't stay", "doesn't stay"], "ωB97M-V": ["reacts too slowly to stay", "reacts too slowly to stay", "doesn't stay"]}}, "log10_of_the_precursor's_uptake_on_W(110)_over_that_on_Si₃N₄": {"without the inhibitor": {"r²SCAN+rVV10": [2.6, 3.7, 4.4], "rev-vdW-DF2": [4.7, 5.4, 5.8], "optB88-vdW": [1.1, 2.4, 3.3], "spread": [3.6, 3.0, 2.5]}}, "at_250_C": {"the inhibitor": "By r²SCAN+rVV10, on W(110) the inhibitor stays unless it decomposes, and on Si₃N₄ it doesn't stay. On W(110) one more molecule would still lower the free energy, by about 0.8 eV, so a real layer may be denser, and may block better. On W(110) no rate is given for the layer's loss by heat.", "without the inhibitor": "By r²SCAN+rVV10, on W(110) the precursor binds by 4.5 eV and stays, and is assumed to be taken up at every collision, which is an upper limit, as any barrier on its way in is left out. On W(110) its bound state already has a bond far longer than in the gas, and so is partly reacted. On Si₃N₄ the precursor is taken up by reacting (N–H* + HfCp(NMe₂)₃ → N–Hf(C₅H₅)(NMe₂)₂* + HNMe₂), at about 10^0 s⁻¹. On Si₃N₄ a reaction whose path wasn't found could be faster. Its calculated uptake is at least tenfold faster on W(110) by all 3 methods. It's over 1 s⁻¹ on both by r²SCAN+rVV10 and optB88-vdW."}}, "run_times": {"about": "Measured hours of all the calculations that this pair draws on, most of which other records share. A card is a GPU.", "programs": ["dft", "dft", "PET-MAD-S 1.6.0", "simple-dftd3 1.7"], "r²SCAN+rVV10": {"core_hours": 1641.44, "card_hours": 0.26}, "rev-vdW-DF2": {"core_hours": 154.76}, "optB88-vdW": {"core_hours": 181.26}, "HSE06-D3(BJ)": {"core_hours": 7.29, "card_hours": 0.12}, "ωB97M-V": {"core_hours": 17.4, "card_hours": 0.21}, "searches, and other runs": {"core_hours": 467.64, "card_hours": 0.31}}}